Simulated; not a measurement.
{"formula": "Fe3Pd6Au", "space_group": "P2_1/m", "property": "Bader charges", "method": {"name": "r²SCAN, with Bader's analysis of the density", "program": "our DFT code", "known_error": "In our tests on over 100 crystals, our DFT code's and VASP's mean charges of an element differed by 0.01 e in the median, and by about 0.3 e at most, in perchlorates, where our DFT code's match a calculation with all the electrons."}, "notes": ["Sites are numbered by element in the order of the structure's list, and are given only where an element's atoms differ by 0.05 e or more.", "A Bader charge is not an oxidation state: in a salt it's usually smaller, and in an alloy it also counts how the atoms share the space.", "Our own script averages the atoms' charges, and gives any maximum of the density on a bond between two like atoms of a non-metal or metalloid to those atoms.", "Electrons between the atoms, as in an electride, count as an atom's unless the density has a maximum there.", "The values leave out spin–orbit coupling.", "The remaining notes are on the crystal's structure and ground state.", "r²SCAN puts the magnetic metals Cr, Fe and Co too low in energy beside many of their compounds, so one that has been made can seem unstable, most of all where that element is among its competing phases.", "r²SCAN can give a metal moments that are too large, or that the real one lacks, and can choose the wrong order."], "structure": {"cell": {"a": 7.316, "b": 4.459, "c": 9.837, "beta": 113.93}, "sites": [["Fe", "2e", 0.0747, 0.25, 0.2147], ["Fe", "2e", 0.2867, 0.25, 0.0165], ["Fe", "2e", 0.6676, 0.25, 0.6156], ["Pd", "2e", 0.0647, 0.25, 0.7279], ["Pd", "2e", 0.2887, 0.25, 0.5109], ["Pd", "2e", 0.4546, 0.25, 0.3078], ["Pd", "2e", 0.4785, 0.25, 0.8205], ["Pd", "2e", 0.6868, 0.25, 0.1159], ["Pd", "2e", 0.8874, 0.25, 0.9237], ["Au", "2e", 0.8734, 0.25, 0.4181]], "relaxed_in": "r²SCAN", "starting_structure": "a calculated one from the Alexandria database"}, "values": {"mean_charges_e": {"Fe": 0.79, "Pd": -0.35, "Au": -0.28}, "charges_of_unlike_sites_e": {"Pd1": -0.32, "Pd2": -0.31, "Pd3": -0.41, "Pd4": -0.25, "Pd5": -0.32, "Pd6": -0.49}, "mean_basin_volumes_Å3": {"Fe": 10.8, "Pd": 16.1, "Au": 17.6}}, "ground_state": {"method": "r²SCAN", "program": "our DFT code", "energy_above_hull_meV_per_atom": 40, "magnetic_order": "ferromagnetic"}, "run_times": {"this_property": ["Our DFT code, r²SCAN single point with Bader charges (20 atoms, 336 k-points, spin-polarised): 1.9 min on 16 vCPUs (AMD EPYC)."]}}